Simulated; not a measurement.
{"formula": "Sr2CaTi3O9", "space_group": "Pm", "property": "band gap", "method": {"name": "HSE06, without phonons or spin–orbit coupling, but for the values that name the coupling", "program": "dft", "known_error": "In our tests on 25 oxides of early transition metals to which it gave 2 to 4 eV, HSE06 missed the measured gap, mostly an edge of absorption, by 0.4 eV on average, and was usually too wide."}, "notes": ["Whether the gap is direct is left open, since the calculated cell is nearly 3 copies of a smaller one, whose bands it folds together."], "values": {"band_gap_eV": 3.71, "gap_type": null, "least_direct_gap_eV": null, "band_gap_with_spin_orbit_eV": 3.71}, "structure": {"cell": {"a": 5.505, "b": 23.207, "c": 5.51, "beta": 90.13}, "sites": [["Sr", "1a", 0, 0, 0], ["Sr", "1a", 0.5006, 0, 0.5041], ["Sr", "2c", 0.0015, 0.334, 1.0004], ["Sr", "2c", 0.0055, 0.1672, 0.0162], ["Sr", "2c", 0.5019, 0.3328, 0.5019], ["Ca", "1b", 0.0068, 0.5, 0.0478], ["Ca", "1b", 0.4974, 0.5, 0.5475], ["Ca", "2c", 0.4984, 0.1668, 0.5335], ["Ti", "2c", 0.5025, 0.0846, 0.0165], ["Ti", "2c", 0.5023, 0.2499, 0.0145], ["Ti", "2c", 0.5066, 0.419, 0.024], ["Ti", "2c", 0.9967, 0.4186, 0.5229], ["Ti", "2c", 0.9981, 0.0841, 0.5131], ["Ti", "2c", 0.9992, 0.2502, 0.513], ["O", "1a", 0.0429, 0, 0.4892], ["O", "1a", 0.4657, 0, 0.0147], ["O", "1b", 0.5698, 0.5, 0.9794], ["O", "1b", 0.9382, 0.5, 0.4888], ["O", "2c", 0.0464, 0.3345, 0.4963], ["O", "2c", 0.2239, 0.4282, 0.7799], ["O", "2c", 0.2438, 0.0896, 0.7629], ["O", "2c", 0.2492, 0.2438, 0.7582], ["O", "2c", 0.2752, 0.2397, 0.2669], ["O", "2c", 0.2796, 0.0949, 0.2713], ["O", "2c", 0.286, 0.4298, 0.2798], ["O", "2c", 0.4621, 0.3343, 0.0109], ["O", "2c", 0.547, 0.1671, 0.9762], ["O", "2c", 0.7279, 0.4092, 0.7234], ["O", "2c", 0.7436, 0.0755, 0.7356], ["O", "2c", 0.7487, 0.2586, 0.7407], ["O", "2c", 0.7706, 0.256, 0.2371], ["O", "2c", 0.7747, 0.0789, 0.2321], ["O", "2c", 0.7823, 0.4113, 0.2224], ["O", "2c", 0.95, 0.1671, 0.5083]], "relaxed_in": "r²SCAN", "starting_structure": "a calculated one from the Alexandria database"}, "ground_state": {"method": "r²SCAN", "program": "dft", "energy_above_hull_meV_per_atom": 11, "band_gap_eV": 2.6, "magnetic_order": "none"}, "notes_on_the_results": {"notes": ["Spin–orbit coupling doesn't change the gap in r²SCAN on this structure, and so is taken not to change HSE06's."]}, "run_times": {"this_property": ["HSE06 single point with band energies (60 atoms, 15 k-points, bands at 8 k-points): 1.9 min on 32 vCPUs (Intel Xeon).", "r²SCAN+SOC single point with band energies (60 atoms, 15 k-points, with a search for the band edges over many further k-points): 16 min on 16 vCPUs (Intel Xeon).", "Together these used 5.3 vCPU-hours.", "Of these, the runs added for a study of the band edges with spin–orbit coupling (methods run: r²SCAN+SOC) used 4.2 vCPU-hours.", "A calculation may also rest on runs that weren't added for it."]}}